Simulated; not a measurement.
{"formula": "K4Pu3SbTe8", "space_group": "R-3m", "property": "relaxed structure and formation energy", "method": {"name": "r²SCAN+rVV10", "program": "dft", "known_error": "On compounds of Pa to Cm in our tests, with or without rVV10, it missed over 50 measured formation enthalpies by 0.07 to 0.08 eV per atom and 147 volumes by 2.2% on average."}, "notes": ["A learned potential took the relaxation's first steps, and DFT finished it. No distortion of lower symmetry was looked for, except any that an order of spins or orbitals brings, so the crystal may be unstable against one.", "The values with spin–orbit coupling rest on a further run, with no atom moved and the spins started along c. All the others leave it out. With Pa to Cm we haven't tested the coupling's effect on the formation energy against measurement, and it can differ much between functionals and between programs.", "The hull is built from a list of measured and predicted phases of these elements, in the same method. Most of those were relaxed by a learned potential and then loosely by DFT, which in a few left the potential's cell as it was.", "In our tests the cohesive energies of Th to Cm missed by up to 1 eV per atom.", "The density takes Pu's mass number as 244.", "A label such as K1 counts that element's sites, in the structure's order.", "The formation energy is relative to bcc K, distorted δ-Pu (not its usual form, antiferromagnetic in r²SCAN+rVV10, unlike the real metal), rhombohedral Sb and trigonal Te.", "Our list of phases has no other structure of this formula, so none was compared.", "A partly filled 5f shell has several states in r²SCAN, and a calculation can end in one that is up to 0.1 eV per atom above the lowest, with another gap and another ranking of the magnetic orders.", "The moments on plutonium are the spins alone, without the orbital moment, which opposes the spin and is usually as large or larger. The real moments on plutonium, and their order, may be quite different, or they may vanish. With five 5f electrons plutonium's real moment is about 1 μB at most, and with six it is zero, so a larger spin here doesn't mean a larger real moment.", "Plutonium has no stable isotope, so this crystal is radioactive.", "With moments on an open 5f shell, the gap in r²SCAN+rVV10 was typically one to two thirds of HSE06's in our tests, both without spin–orbit coupling, which may narrow them.", "With spin–orbit coupling a gap in r²SCAN+rVV10 is usually too narrow, so it needn't be nearer the real one than the gap without.", "r²SCAN+rVV10 can choose the wrong magnetic order, or give one to a crystal that really has none."], "caution": "Some of these results are doubtful; see the notes after them.", "structure": {"cell": {"a": 9.124, "c": 24.129}, "sites": [["K", "3a", 0, 0, 0], ["K", "9e", 0.5, 0, 0], ["Pu", "9d", 0.5, 0, 0.5], ["Sb", "3b", 0, 0, 0.5], ["Te", "6c", 0, 0, 0.2385], ["Te", "18h", 0.1643, 0.8357, 0.5705]], "relaxed_in": "r²SCAN+rVV10", "before_relaxation": {"source": "a calculated one from the Alexandria database", "space_group": "R-3m", "cell": {"a": 9.162, "c": 24.485}, "sites": [["K", "3a", 0, 0, 0], ["K", "9e", 0.5, 0, 0], ["Pu", "9d", 0.5, 0, 0.5], ["Sb", "3b", 0, 0, 0.5], ["Te", "6c", 0, 0, 0.236], ["Te", "18h", 0.1654, 0.8346, 0.569]]}}, "values": {"formation_energy_eV_per_atom": -1.248, "energy_above_hull_meV_per_atom": 0, "cohesive_energy_eV_per_atom": 3.6, "band_gap_eV": 0.85, "density_g_per_cm3": 5.82, "volume_Å3_per_atom": 36.24, "magnetic_order": "ferromagnetic", "kind_of_order_is_decided_in_this_method": false, "net_moment_μB_per_formula_unit": 15.0, "formation_energy_with_spin_orbit_eV_per_atom": -1.225, "band_gap_with_spin_orbit_eV": 0.73, "dimensions_of_bonding": 3, "is_polar": false, "nearest_neighbours_Å": {"Sb–Te": 3.1, "Pu–Te": 3.15, "K–Te": 3.49}, "neighbours": {"K1": "6 Te at 3.54 Å [KTe₆ octahedron, angles 82 to 98°]", "K2": "6 Te (2 at 3.49 and 4 at 3.50 Å) [KTe₆ octahedron, angles 80 to 100°]", "Pu": "6 Te at 3.15 Å [PuTe₆ octahedron, angles 86 to 94°]", "Sb": "6 Te at 3.10 Å [SbTe₆ octahedron]", "Te1": "3 Pu at 3.15 Å and 3 K at 3.49 Å", "Te2": "1 Sb at 3.10 Å, 2 Pu at 3.15 Å and 3 K (2 at 3.50 and 1 at 3.54 Å)"}, "lowest_mixture_of_other_formulas": [{"formula": "KPuTe2", "space_group": "R-3m", "share_of_atoms": 0.75, "formation_energy_eV_per_atom": -1.457, "structure_is_from": "Alexandria"}, {"formula": "KSbTe2", "space_group": "R-3m", "share_of_atoms": 0.25, "formation_energy_eV_per_atom": -0.611, "structure_is_by_analogy": true}], "energy_above_that_mixture_meV_per_atom": -3}, "notes_on_the_results": {"notes": ["Another state ties with parallel spins, which are shown by convention.", "Through its 6 Te, Pu shares edges with 4 Pu and 2 Sb. Through its 6 Te, Sb shares edges with 6 Pu. That count leaves out K.", "The magnetic order is undecided, since the lowest states are too close to rank with confidence.", "Whether the band gap is direct is left open, since the calculated cell is nearly 4 copies of a smaller one, whose bands it folds together.", "Spin–orbit coupling changes the gap by at most a third, and on average narrows the direct gaps by under a third of the least one, so the bands are taken not to be inverted by it."]}, "run_times": {"relaxation_and_ground_state": ["The learned potential PET-OMat, first guess at the structure, which DFT may not use (16 atoms): 7 s on 4 vCPUs (Intel Xeon).", "r²SCAN+rVV10 single point, 4 runs (16 atoms, spin-polarised): from 60 s (25 k-points, light settings) to 2.1 min (16 k-points) on 4 vCPUs (Intel Xeon), summing to 5.4 min.", "r²SCAN+rVV10 single point, 7 runs (spin-polarised): from 35 s (16 atoms, 4×4×4 k-mesh, light settings) to 9.8 min (64 atoms, 16 k-points, light settings) on 16 vCPUs, summing to 22 min.", "r²SCAN+rVV10 relaxation, 3 runs (spin-polarised): from 2.0 min (16 atoms, 4×4×4 k-mesh, 2 steps) to 5.6 min (32 atoms, 32 k-points, 2 steps) on 16 vCPUs (Intel Xeon), summing to 13 min.", "r²SCAN+rVV10 single point with band energies, 3 runs (16 atoms, spin-polarised): from 53 s (25 k-points, bands at 13 k-points) to 78 s (4×4×4 k-mesh, bands at 16 k-points) on 16 vCPUs (Intel Xeon), summing to 3.4 min.", "r²SCAN+rVV10+SOC single point with band energies, 2 runs (16 atoms, 25 k-points): 5.3 min (bands at 13 k-points) and 24 min (with a search for the band edges over many further k-points) on 16 vCPUs (Intel Xeon).", "Together these used 18 vCPU-hours."]}}